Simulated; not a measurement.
{"formula": "PdAuSn4", "space_group": "P2_1/c", "property": "electric field gradients and quadrupole couplings", "method": {"name": "r²SCAN", "program": "our DFT code", "known_error": "These runs use's own PAW data, which differ from the ground state's."}, "notes": ["The gradients are for atoms at rest. Vzz is the tensor's principal value of largest size. A coupling is the size of eQVzz/h, for the isotope's tabulated quadrupole moment Q (Stone, IAEA, INDC(NDS)-0833, 2021). A site's number counts its element's sites in the structure's order.", "Spin–orbit coupling is left out, which can move the gradients at and beside Au and Sn. In our tests it moved some heavy elements' by next to nothing, and Bi's in Bi₂Se₃ by over half.", "The remaining notes are on the crystal's structure and ground state.", "r²SCAN puts grey tin, the reference for Sn, about 0.1 eV per atom too far below white tin, the metal (against the real difference in Mehl et al., arXiv:2010.07168). So a metal's formation energy can be about 0.1 eV too high for each Sn atom, as our fit to measured intermetallics also finds, with a wide scatter. That changes its energy above the hull only where elemental Sn is a competing phase."], "caution": "Some of these results are doubtful; see the notes after them.", "values": {"sites": {"Pd": {"Vzz_1e21_V_per_m2": 4.16, "asymmetry": 0.68, "isotope": "105Pd", "quadrupole_coupling_size_MHz": 66.4, "highest_NQR_line_MHz": 18.5}, "Au": {"Vzz_1e21_V_per_m2": 17.9, "asymmetry": 0.5, "Vzz_axis": "at 89° to its shortest bond (to Sn)", "isotope": "197Au", "quadrupole_coupling_size_MHz": 237, "highest_NQR_line_MHz": 123}, "Sn1": {"Vzz_1e21_V_per_m2": 21.4, "asymmetry": 0.28}, "Sn2": {"Vzz_1e21_V_per_m2": 10.4, "asymmetry": 0.92}}}, "structure": {"cell": {"a": 5.776, "b": 7.008, "c": 7.027, "beta": 87.92}, "sites": [["Pd", "2a", 0, 0, 0], ["Au", "2d", 0.5, 0, 0.5], ["Sn", "4e", 0.0636, 0.1463, 0.357], ["Sn", "4e", 0.416, 0.6398, 0.3677]], "relaxed_in": "r²SCAN", "starting_structure": "a calculated one from the Alexandria database"}, "ground_state": {"method": "r²SCAN", "program": "our DFT code", "energy_above_hull_meV_per_atom": 66, "magnetic_order": "none"}, "notes_on_the_results": {"notes": ["By Löwdin's projections in our DFT code, Au's d orbitals hold 9.59 electrons, and dxy + dx²−y² − (dxz + dyz)/2 − dz² is −0.08, with z along the axis of Vzz. These counts move charge from anions to cations, so they compare only between sites with like neighbours, and to about 0.03 electron. A positive imbalance makes Vzz more positive, but uneven p orbitals, which aren't counted, often outweigh it.", "The gradient at Pd is what is left of large parts that cancel. In our repeats of gradients over 0.3 × 10²¹ V/m² that passed our other checks, our DFT code's and VASP's sizes differed by over a quarter at 3 of 36 sites of Pd.", "The gradient at Au is less sure than the known error says. Those of linear gold(I) were 11 to 38% too small, and those of square-planar gold(III) up to 1.9 mm/s off, most of all where the measured one is near zero.", "At Pd, Sn1 and Sn2, a coarser mesh of k-points may change the gradient by up to a quarter, or by 0.04 × 10²¹ V/m² where it is small.", "Where the asymmetry is near 1, Vzz's sign and axis say little.", "The remaining notes are on the crystal's structure and ground state.", "The crystal's relaxation moved far from the starting structure.", "Another structure of this formula, one from Alexandria in space group P4/mmm, lies 32 meV per atom below the crystal."]}, "run_times": {"this_property": ["Our DFT code, r²SCAN single point with electric field gradients (12 atoms, 660 k-points): 36 s on 16 vCPUs (Intel Xeon).", "Our DFT code, r²SCAN single point with electric field gradients on a coarser k-mesh as a check (12 atoms, 300 k-points): 79 s on 4 vCPUs (Intel Xeon).", "Our DFT code, r²SCAN single point (12 atoms, 300 k-points): 38 s on 16 vCPUs (Intel Xeon).", "Together these used 25 vCPU-minutes."]}}